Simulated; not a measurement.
{"material": "RhPb₂ on Cd₂SeTe(001)", "family": "metallic compounds on III–V and II–VI semiconductors", "design": {"semiconductor": "Cd2SeTe", "face": "(001)", "contact": "RhPb2"}, "name": "RhPb₂ on Cd₂SeTe(001)", "semiconductor": "Cd2SeTe", "semiconductor_face": "(001)", "contact": "RhPb2", "contact_structure": "relaxed from COD 1524519", "contact_space_group": "I4/mcm", "spin": "none, so any magnetic order is left out", "terminating_element": null, "segregated_element": null, "method": "Periodic cells of alternating semiconductor and contact, each with two interfaces and its own orientation of the contact, which takes the strain. The learned potential PET-MAD chose each cell's endings and arrangement. Our DFT code then relaxed all but the semiconductor's middle in r²SCAN (PAW, 480 eV). A barrier joins r²SCAN's Fermi level to the bulk's HSE06 band edges through the electrostatic potential in that middle, with spin–orbit coupling in the valence edge. It and the interface energy are means of the cell's two interfaces. The interface energy is against the bulk semiconductor and the strained contact, whose strain energy is the learned potential's, at the chemical potentials given, which are in the middle of any range that is left free, and against the pure element for any added atoms. That with no reservoir has each cell at the potentials that favour it least, of those that the two crystals allow with the difference between the two mixed elements held as given. A relaxation has settled once its forces are under 0.12 eV/Å and the next step promises under 0.03 eV, or once they are under 0.35 eV/Å and two steps have gained under 0.03 eV.", "check_against_measurements": {"summary": "This method failed its comparison with measurements on such contacts. Against 47 published barriers of cleanly laid contacts on III–V crystals, nearly all pure metals and two on an antimony-covered face, it was 0.30 eV off (root mean square), and 0.19 eV too low on average. The difference between two contacts on one crystal was 0.22 eV off, which is worse than the 0.17 eV of predicting none, though the difference between two semiconductors under one metal did beat that. These compounds, the ordered alloys and interface energies are unchecked. So these values are this method's, and aren't known to be a real contact's.", "properties": {}}, "notes": ["every interface is clean and at 0 K; the search lets the outer 3 to 4 Å of each crystal mix, which for a reactive metal can take up most or all of the contact, as that may be only 11 Å thick", "the search is short and can miss the lowest arrangement, and the barriers have no image lowering or band bending", "the k-mesh is shifted to leave out the zone's centre, so states at a band's very edge aren't sampled; a negative barrier means that the Fermi level lies in the band, and its size is rough", "VASP supplied the band edges' small steps from the k-mesh to the true extrema, and the spin–orbit shift", "the two mixed elements' chemical potentials differ as the energies of formation of CdSe and CdTe do, or as nearly as the contact allows", "Cd₂SeTe is an ordered crystal, which stands for the alloy with equal parts", "a parent compound's calculated gap is 0.2 to 0.4 eV too narrow, so this crystal's is probably narrower than the real alloy's", "the comparison with measurements above has no II–VI crystal; in a separate one, electron barriers on ZnS, ZnTe and CdTe were nearly 0.4 eV too low"], "caution": "Some of these results are doubtful; see the notes after them.", "electron_barrier_eV": 0.13, "hole_barrier_eV": 0.97, "hse06_band_gap_eV": 1.1, "interface_energy_J_per_m2": 0.31, "interface_energy_with_no_reservoir_J_per_m2": 0.64, "values_are": "means over the cells", "cells_without_a_result": 0, "barrier_standard_error_eV": 0.08, "barrier_standard_error_is": "from the 0.14 eV by which such a contact's cells usually scatter", "chemical_potentials_against_the_elements_eV": {"Cd": -0.55, "Se": -0.95, "Te": -0.55, "Rh": -0.17, "Pb": -0.08}, "cells": [{"contact_face": "(301)", "contact_strains_percent": [1.1, -5.3], "area_angstrom2": 60.8, "formula": "Cd24Pb26Rh9Se12Te15", "electron_barrier_eV": -0.03, "hole_barrier_eV": 1.13, "interface_energy_J_per_m2": 0.33, "k_mesh": [4, 4, 1], "largest_force_eV_per_angstrom": 0.095, "relaxation_settled": true, "thickest_mixed_layer_angstrom": 0.0, "contact_atoms": 35, "contact_atoms_over_3.6_angstrom_from_the_semiconductors": 29, "structure_from_the_learned_potential": {"lattice_angstrom": [[4.5, 4.501, 0.0], [-9.0, 4.501, 0.0], [4.545, -0.093, 42.0]], "species": ["Rh", "Pb", "Pb", "Rh", "Pb", "Pb", "Pb", "Pb", "Pb", "Te", "Te", "Te", "Cd", "Cd", "Cd", "Se", "Se", "Se", "Cd", "Cd", "Cd", "Te", "Te", "Te", "Cd", "Cd", "Cd", "Se", "Se", "Se", "Cd", "Cd", "Cd", "Te", "Te", "Te", "Cd", "Cd", "Cd", "Se", "Se", "Se", "Cd", "Cd", "Cd", "Te", "Te", "Te", "Cd", "Cd", "Cd", "Se", "Se", "Se", "Cd", "Cd", "Cd", "Te", "Te", "Te", "Pb", "Pb", "Pb", "Pb", "Pb", "Rh", "Pb", "Pb", "Rh", "Pb", "Pb", "Rh", "Pb", "Pb", "Rh", "Pb", "Pb", "Rh", "Pb", "Pb", "Rh", "Pb", "Pb", "Rh", "Pb", "Pb"], "cartesian_positions_angstrom": [[0.536, 5.632, -16.186], [-5.568, 5.955, -15.451], [0.46, 2.919, -15.415], [-1.516, 7.623, -15.148], [2.867, 4.976, -14.634], [-3.423, 3.241, -14.346], [-1.059, 5.275, -13.598], [-6.64, 3.942, -12.555], [2.198, 4.142, -11.664], [-4.434, 6.725, -11.199], [-0.127, 2.203, -11.073], [-4.404, 2.288, -11.0], [-4.484, 4.571, -9.301], [-8.908, 4.49, -9.277], [-0.135, 4.452, -9.263], [-6.708, 4.5, -7.811], [2.239, 4.485, -7.865], [-2.306, 4.512, -7.77], [-2.25, 6.751, -6.324], [-6.75, 6.751, -6.324], [-2.25, 2.25, -6.324], [0.0, 6.751, -4.631], [-4.5, 6.751, -4.631], [0.0, 2.25, -4.631], [-4.5, 4.501, -2.94], [0.0, 0.0, -2.94], [0.0, 4.501, -2.94], [-6.75, 4.501, -1.47], [2.25, 4.501, -1.47], [-2.25, 4.501, -1.47], [-2.25, 6.751, 0.0], [-6.75, 6.751, 0.0], [-2.25, 2.25, 0.0], [0.0, 6.751, 1.693], [-4.5, 6.751, 1.693], [0.0, 2.25, 1.693], [-4.5, 4.501, 3.384], [0.0, 0.0, 3.384], [0.0, 4.501, 3.384], [-6.75, 4.501, 4.854], [2.25, 4.501, 4.854], [-2.25, 4.501, 4.854], [-2.25, 6.751, 6.324], [-6.75, 6.751, 6.324], [-2.25, 2.25, 6.324], [-0.004, 6.734, 8.043], [-4.493, 6.708, 8.022], [-0.007, 2.278, 8.014], [-8.963, 4.498, 9.63], [-0.1, 4.496, 9.75], [-4.44, 4.471, 9.74], [2.261, 4.429, 11.081], [-6.743, 4.544, 11.166], [-2.279, 4.471, 11.326], [-2.294, 2.021, 12.662], [-6.68, 6.782, 12.646], [-2.266, 6.89, 12.681], [0.042, 2.311, 14.357], [-0.048, 6.599, 14.456], [-4.54, 6.801, 14.574], [-2.611, 4.427, 15.014], [-7.329, 4.593, 15.928], [-1.49, 1.188, 16.974], [0.984, 3.313, 17.73], [-1.792, 5.087, 18.002], [-8.145, 5.215, 18.524], [-3.851, 2.685, 18.797], [-5.315, 5.667, 18.819], [-1.131, 2.757, 19.56], [-2.882, 7.498, 19.93], [3.072, 4.423, 19.993], [-3.073, 4.761, 20.604], [1.194, 1.946, 21.072], [-0.253, 5.032, 21.028], [-5.033, 6.705, 21.65], [-2.274, 2.456, 22.138], [-5.317, 3.917, 22.094], [1.986, 4.167, 22.688], [-2.763, 5.86, 23.274], [-4.223, 8.906, 23.236], [0.025, 6.146, 23.726], [-6.145, 6.426, 24.347], [-0.23, 3.369, 24.304], [-6.42, 3.6, 24.767], [2.241, 5.243, 25.381], [-3.682, 3.793, 25.437]]}, "structure_relaxed_in_r2scan": {"lattice_angstrom": [[4.5, 4.501, 0.0], [-9.0, 4.501, 0.0], [4.514, -0.151, 41.951]], "species": ["Rh", "Pb", "Pb", "Rh", "Pb", "Pb", "Pb", "Pb", "Pb", "Te", "Te", "Te", "Cd", "Cd", "Cd", "Se", "Se", "Se", "Cd", "Cd", "Cd", "Te", "Te", "Te", "Cd", "Cd", "Cd", "Se", "Se", "Se", "Cd", "Cd", "Cd", "Te", "Te", "Te", "Cd", "Cd", "Cd", "Se", "Se", "Se", "Cd", "Cd", "Cd", "Te", "Te", "Te", "Cd", "Cd", "Cd", "Se", "Se", "Se", "Cd", "Cd", "Cd", "Te", "Te", "Te", "Pb", "Pb", "Pb", "Pb", "Pb", "Rh", "Pb", "Pb", "Rh", "Pb", "Pb", "Rh", "Pb", "Pb", "Rh", "Pb", "Pb", "Rh", "Pb", "Pb", "Rh", "Pb", "Pb", "Rh", "Pb", "Pb"], "cartesian_positions_angstrom": [[0.54, 5.686, -16.186], [-5.478, 5.998, -15.378], [0.507, 2.933, -15.426], [-1.498, 7.624, -15.152], [2.827, 5.04, -14.602], [-3.391, 3.307, -14.321], [-1.019, 5.286, -13.613], [-6.632, 3.903, -12.546], [2.193, 4.114, -11.634], [-4.413, 6.707, -11.165], [-0.161, 2.161, -11.092], [-4.429, 2.27, -10.954], [-4.494, 4.561, -9.289], [-8.903, 4.478, -9.276], [-0.165, 4.41, -9.278], [-6.713, 4.5, -7.779], [2.227, 4.48, -7.847], [-2.31, 4.508, -7.746], [-2.25, 6.751, -6.324], [-6.75, 6.751, -6.324], [-2.25, 2.25, -6.324], [0.0, 6.751, -4.631], [-4.5, 6.751, -4.631], [0.0, 2.25, -4.631], [-4.5, 4.501, -2.94], [0.0, 0.0, -2.94], [0.0, 4.501, -2.94], [-6.75, 4.501, -1.47], [2.25, 4.501, -1.47], [-2.25, 4.501, -1.47], [-2.25, 6.751, 0.0], [-6.75, 6.751, 0.0], [-2.25, 2.25, 0.0], [0.0, 6.751, 1.693], [-4.5, 6.751, 1.693], [0.0, 2.25, 1.693], [-4.5, 4.501, 3.384], [0.0, 0.0, 3.384], [0.0, 4.501, 3.384], [-6.75, 4.501, 4.854], [2.25, 4.501, 4.854], [-2.25, 4.501, 4.854], [-2.25, 6.751, 6.324], [-6.75, 6.751, 6.324], [-2.25, 2.25, 6.324], [-0.005, 6.728, 8.035], [-4.494, 6.712, 8.016], [-0.008, 2.276, 8.009], [-8.974, 4.501, 9.645], [-0.116, 4.49, 9.766], [-4.437, 4.47, 9.745], [2.249, 4.425, 11.068], [-6.745, 4.542, 11.136], [-2.29, 4.463, 11.326], [-2.341, 1.981, 12.697], [-6.683, 6.77, 12.638], [-2.289, 6.903, 12.684], [0.033, 2.305, 14.322], [-0.096, 6.616, 14.492], [-4.565, 6.809, 14.559], [-2.581, 4.448, 14.979], [-7.36, 4.6, 15.927], [-1.467, 1.206, 16.985], [0.999, 3.355, 17.768], [-1.769, 5.044, 17.989], [-8.125, 5.243, 18.557], [-3.86, 2.688, 18.828], [-5.27, 5.69, 18.78], [-1.117, 2.74, 19.594], [-2.838, 7.491, 19.916], [3.102, 4.428, 19.984], [-3.03, 4.776, 20.6], [1.235, 1.952, 21.04], [-0.257, 5.001, 21.024], [-4.995, 6.704, 21.629], [-2.273, 2.452, 22.134], [-5.278, 3.918, 22.056], [2.0, 4.138, 22.696], [-2.76, 5.897, 23.289], [-4.2, 8.918, 23.194], [0.009, 6.166, 23.719], [-6.177, 6.416, 24.351], [-0.25, 3.383, 24.308], [-6.412, 3.634, 24.744], [2.241, 5.245, 25.331], [-3.697, 3.832, 25.427]]}}, {"contact_face": "(110)", "contact_strains_percent": [2.0, -5.3], "area_angstrom2": 81.0, "formula": "Cd32Pb36Rh12Se17Te20", "electron_barrier_eV": 0.2, "hole_barrier_eV": 0.9, "interface_energy_J_per_m2": 0.35, "rough_electron_barriers_at_the_semiconductors_upper_and_lower_faces_from_the_field_in_its_middle_eV": [0.13, 0.27], "k_mesh": [4, 4, 1], "largest_force_eV_per_angstrom": 0.077, "relaxation_settled": true, "thickest_mixed_layer_angstrom": 1.2, "contact_atoms": 48, "contact_atoms_over_3.6_angstrom_from_the_semiconductors": 40, "structure_from_the_learned_potential": {"lattice_angstrom": [[0.0, 9.002, 0.0], [-9.0, -4.501, 0.0], [-2.923, -2.298, 43.112]], "species": ["Pb", "Pb", "Pb", "Pb", "Pb", "Pb", "Pb", "Pb", "Pb", "Pb", "Pb", "Pb", "Te", "Te", "Te", "Te", "Cd", "Cd", "Cd", "Cd", "Se", "Se", "Se", "Se", "Cd", "Cd", "Cd", "Cd", "Te", "Te", "Te", "Te", "Cd", "Cd", "Cd", "Cd", "Se", "Se", "Se", "Se", "Cd", "Cd", "Cd", "Cd", "Te", "Te", "Te", "Te", "Cd", "Cd", "Cd", "Cd", "Se", "Se", "Se", "Se", "Cd", "Cd", "Cd", "Cd", "Te", "Te", "Te", "Te", "Cd", "Cd", "Cd", "Cd", "Se", "Se", "Se", "Se", "Cd", "Cd", "Cd", "Cd", "Te", "Te", "Te", "Te", "Pb", "Pb", "Pb", "Se", "Pb", "Pb", "Pb", "Pb", "Pb", "Pb", "Pb", "Pb", "Rh", "Rh", "Rh", "Rh", "Rh", "Rh", "Pb", "Pb", "Pb", "Pb", "Pb", "Pb", "Pb", "Pb", "Pb", "Pb", "Pb", "Pb", "Pb", "Rh", "Rh", "Rh", "Rh", "Rh", "Rh"], "cartesian_positions_angstrom": [[-3.834, 2.279, -16.347], [-0.778, 6.779, -16.404], [-6.823, -2.222, -16.458], [-3.861, -0.584, -14.876], [-3.861, 5.147, -14.876], [-0.731, 0.635, -14.885], [-0.736, 3.924, -14.885], [-6.803, 3.862, -14.762], [-6.808, 0.7, -14.758], [-2.787, 2.27, -12.853], [-1.763, 6.779, -12.859], [-6.766, -2.223, -12.899], [-4.332, -2.251, -10.996], [-8.552, 2.248, -10.966], [-0.198, 2.25, -11.009], [-4.974, 2.246, -10.937], [-9.007, 4.464, -9.292], [-9.01, 0.034, -9.29], [-4.495, 4.465, -9.277], [-4.494, 0.03, -9.274], [-6.758, -0.019, -7.8], [-6.757, 4.519, -7.8], [-2.248, -0.001, -7.817], [-2.251, 4.5, -7.817], [-6.75, -2.25, -6.324], [-6.75, 2.25, -6.324], [-2.25, 6.751, -6.324], [-2.25, 2.25, -6.324], [-4.5, 6.751, -4.631], [-4.5, 2.25, -4.631], [-9.0, 2.25, -4.631], [-9.0, -2.25, -4.631], [-4.5, 0.0, -2.94], [-4.5, 4.501, -2.94], [0.0, 0.0, -2.94], [-9.0, 0.0, -2.94], [-6.75, 0.0, -1.47], [-6.75, 4.501, -1.47], [-2.25, 0.0, -1.47], [-2.25, 4.501, -1.47], [-6.75, -2.25, 0.0], [-6.75, 2.25, 0.0], [-2.25, 6.751, 0.0], [-2.25, 2.25, 0.0], [-4.5, 6.751, 1.693], [-4.5, 2.25, 1.693], [-9.0, 2.25, 1.693], [-9.0, -2.25, 1.693], [-4.5, 0.0, 3.384], [-4.5, 4.501, 3.384], [0.0, 0.0, 3.384], [-9.0, 0.0, 3.384], [-6.75, 0.0, 4.854], [-6.75, 4.501, 4.854], [-2.25, 0.0, 4.854], [-2.25, 4.501, 4.854], [-6.75, -2.25, 6.324], [-6.75, 2.25, 6.324], [-2.25, 6.751, 6.324], [-2.25, 2.25, 6.324], [-4.498, 6.77, 8.021], [-4.498, 2.221, 8.02], [-9.003, 2.222, 8.02], [-9.003, -2.232, 8.021], [-0.037, -0.006, 9.659], [-4.454, 4.495, 9.657], [-8.984, -0.005, 9.749], [-4.506, -0.006, 9.75], [-6.746, 4.492, 11.091], [-6.746, -0.006, 11.232], [-2.229, -0.009, 11.216], [-2.264, 4.494, 11.213], [-6.743, -2.354, 12.614], [-6.739, 2.341, 12.617], [-2.243, 2.245, 12.681], [-2.24, 6.742, 12.687], [-4.529, -2.081, 14.401], [-8.962, -2.076, 14.4], [-8.958, 2.051, 14.398], [-4.524, 2.045, 14.401], [-6.746, -0.022, 15.625], [-3.987, 4.482, 16.138], [-0.507, -0.014, 16.135], [-6.748, 4.484, 16.924], [-3.653, -1.588, 18.534], [-0.833, 2.926, 18.53], [-0.819, 6.038, 18.539], [-3.655, 1.53, 18.545], [-6.735, 2.163, 18.429], [-6.741, -2.194, 18.427], [-3.748, 4.478, 19.954], [-0.723, -0.019, 19.938], [-5.206, 2.253, 20.992], [-8.267, -2.292, 20.966], [-2.235, 6.729, 21.021], [-8.266, 2.255, 20.976], [-2.238, 2.228, 21.023], [-5.205, -2.293, 20.988], [-6.736, -0.018, 20.646], [-6.738, 4.483, 21.577], [-0.819, 4.48, 21.77], [-3.65, -0.022, 21.768], [-6.727, 1.526, 23.491], [-0.716, 1.474, 23.368], [-3.749, 5.976, 23.393], [-0.717, 7.485, 23.37], [-3.75, 2.982, 23.395], [-6.729, -1.567, 23.491], [-0.727, 4.48, 25.056], [-3.752, -0.02, 25.057], [-6.724, 4.482, 25.039], [-8.259, 2.225, 25.794], [-2.221, 2.234, 25.734], [-5.223, -2.271, 25.857], [-2.22, 6.726, 25.733], [-5.226, 2.23, 25.856], [-8.261, -2.266, 25.796]]}, "structure_relaxed_in_r2scan": {"lattice_angstrom": [[0.0, 9.002, 0.0], [-9.0, -4.501, 0.0], [-2.932, -2.308, 43.093]], "species": ["Pb", "Pb", "Pb", "Pb", "Pb", "Pb", "Pb", "Pb", "Pb", "Pb", "Pb", "Pb", "Te", "Te", "Te", "Te", "Cd", "Cd", "Cd", "Cd", "Se", "Se", "Se", "Se", "Cd", "Cd", "Cd", "Cd", "Te", "Te", "Te", "Te", "Cd", "Cd", "Cd", "Cd", "Se", "Se", "Se", "Se", "Cd", "Cd", "Cd", "Cd", "Te", "Te", "Te", "Te", "Cd", "Cd", "Cd", "Cd", "Se", "Se", "Se", "Se", "Cd", "Cd", "Cd", "Cd", "Te", "Te", "Te", "Te", "Cd", "Cd", "Cd", "Cd", "Se", "Se", "Se", "Se", "Cd", "Cd", "Cd", "Cd", "Te", "Te", "Te", "Te", "Pb", "Pb", "Pb", "Se", "Pb", "Pb", "Pb", "Pb", "Pb", "Pb", "Pb", "Pb", "Rh", "Rh", "Rh", "Rh", "Rh", "Rh", "Pb", "Pb", "Pb", "Pb", "Pb", "Pb", "Pb", "Pb", "Pb", "Pb", "Pb", "Pb", "Pb", "Rh", "Rh", "Rh", "Rh", "Rh", "Rh"], "cartesian_positions_angstrom": [[-3.842, 2.274, -16.268], [-0.761, 6.784, -16.365], [-6.825, -2.217, -16.475], [-3.86, -0.596, -14.86], [-3.869, 5.154, -14.879], [-0.717, 0.642, -14.867], [-0.728, 3.903, -14.891], [-6.807, 3.869, -14.782], [-6.816, 0.684, -14.777], [-2.826, 2.272, -12.828], [-1.714, 6.754, -12.831], [-6.781, -2.221, -12.911], [-4.327, -2.247, -11.016], [-8.541, 2.266, -10.917], [-0.196, 2.252, -11.003], [-4.996, 2.248, -10.911], [-9.007, 4.488, -9.266], [-9.008, 0.028, -9.278], [-4.496, 4.481, -9.276], [-4.493, 0.02, -9.272], [-6.753, -0.022, -7.783], [-6.749, 4.524, -7.78], [-2.252, 0.0, -7.797], [-2.252, 4.502, -7.801], [-6.75, -2.25, -6.324], [-6.75, 2.25, -6.324], [-2.25, 6.751, -6.324], [-2.25, 2.25, -6.324], [-4.5, 6.751, -4.631], [-4.5, 2.25, -4.631], [-9.0, 2.25, -4.631], [-9.0, -2.25, -4.631], [-4.5, 0.0, -2.94], [-4.5, 4.501, -2.94], [0.0, 0.0, -2.94], [-9.0, 0.0, -2.94], [-6.75, 0.0, -1.47], [-6.75, 4.501, -1.47], [-2.25, 0.0, -1.47], [-2.25, 4.501, -1.47], [-6.75, -2.25, 0.0], [-6.75, 2.25, 0.0], [-2.25, 6.751, 0.0], [-2.25, 2.25, 0.0], [-4.5, 6.751, 1.693], [-4.5, 2.25, 1.693], [-9.0, 2.25, 1.693], [-9.0, -2.25, 1.693], [-4.5, 0.0, 3.384], [-4.5, 4.501, 3.384], [0.0, 0.0, 3.384], [-9.0, 0.0, 3.384], [-6.75, 0.0, 4.854], [-6.75, 4.501, 4.854], [-2.25, 0.0, 4.854], [-2.25, 4.501, 4.854], [-6.75, -2.25, 6.324], [-6.75, 2.25, 6.324], [-2.25, 6.751, 6.324], [-2.25, 2.25, 6.324], [-4.496, 6.771, 8.019], [-4.496, 2.219, 8.02], [-9.003, 2.22, 8.02], [-9.003, -2.23, 8.02], [-0.037, -0.006, 9.662], [-4.453, 4.495, 9.66], [-8.979, -0.006, 9.761], [-4.508, -0.007, 9.761], [-6.745, 4.494, 11.075], [-6.744, -0.009, 11.23], [-2.226, -0.01, 11.203], [-2.263, 4.492, 11.2], [-6.745, -2.364, 12.617], [-6.738, 2.349, 12.612], [-2.24, 2.242, 12.671], [-2.241, 6.74, 12.673], [-4.524, -2.087, 14.372], [-8.961, -2.086, 14.376], [-8.953, 2.061, 14.367], [-4.524, 2.054, 14.37], [-6.759, -0.011, 15.652], [-3.956, 4.484, 16.092], [-0.538, -0.02, 16.108], [-6.743, 4.474, 16.868], [-3.678, -1.603, 18.595], [-0.813, 2.912, 18.573], [-0.798, 6.048, 18.574], [-3.66, 1.535, 18.581], [-6.728, 2.146, 18.393], [-6.748, -2.201, 18.396], [-3.774, 4.472, 19.953], [-0.703, -0.025, 19.915], [-5.221, 2.255, 21.007], [-8.262, -2.31, 20.993], [-2.246, 6.711, 21.027], [-8.269, 2.266, 20.998], [-2.241, 2.218, 21.023], [-5.222, -2.303, 21.031], [-6.751, -0.022, 20.662], [-6.738, 4.476, 21.583], [-0.838, 4.465, 21.748], [-3.64, -0.023, 21.723], [-6.726, 1.548, 23.515], [-0.725, 1.482, 23.354], [-3.751, 5.994, 23.391], [-0.723, 7.455, 23.35], [-3.746, 2.962, 23.386], [-6.728, -1.594, 23.514], [-0.731, 4.468, 25.071], [-3.779, -0.021, 25.066], [-6.721, 4.472, 25.082], [-8.279, 2.2, 25.807], [-2.23, 2.234, 25.723], [-5.223, -2.274, 25.894], [-2.22, 6.729, 25.688], [-5.239, 2.222, 25.874], [-8.264, -2.268, 25.788]]}}, {"contact_face": "(001)", "contact_strains_percent": [-5.3, -5.3], "area_angstrom2": 40.5, "formula": "Cd16Pb21Rh8Se8Te10", "electron_barrier_eV": 0.21, "hole_barrier_eV": 0.89, "interface_energy_J_per_m2": 0.26, "k_mesh": [4, 4, 1], "largest_force_eV_per_angstrom": 0.088, "relaxation_settled": true, "thickest_mixed_layer_angstrom": 0.0, "contact_atoms": 29, "contact_atoms_over_3.6_angstrom_from_the_semiconductors": 24, "structure_from_the_learned_potential": {"lattice_angstrom": [[4.5, 4.501, 0.0], [-4.5, 4.501, 0.0], [-1.628, 0.118, 44.674]], "species": ["Pb", "Pb", "Pb", "Pb", "Rh", "Rh", "Pb", "Pb", "Pb", "Pb", "Pb", "Te", "Te", "Cd", "Cd", "Se", "Se", "Cd", "Cd", "Te", "Te", "Cd", "Cd", "Se", "Se", "Cd", "Cd", "Te", "Te", "Cd", "Cd", "Se", "Se", "Cd", "Cd", "Te", "Te", "Cd", "Cd", "Se", "Se", "Cd", "Cd", "Te", "Te", "Pb", "Pb", "Pb", "Pb", "Rh", "Rh", "Pb", "Pb", "Pb", "Pb", "Rh", "Rh", "Pb", "Pb", "Pb", "Pb", "Rh", "Rh"], "cartesian_positions_angstrom": [[2.246, 3.178, -17.837], [2.244, 6.174, -17.768], [-0.737, 4.668, -17.752], [-3.76, 4.667, -17.743], [-0.021, 6.926, -16.327], [0.004, 2.42, -16.322], [2.242, 2.133, -14.658], [-2.259, 2.824, -14.596], [0.377, 4.713, -14.429], [4.104, 4.712, -14.426], [-2.253, 5.152, -11.793], [-0.192, 2.266, -11.044], [0.182, 6.771, -11.041], [4.388, 4.496, -9.288], [0.103, 4.493, -9.291], [2.243, 4.495, -7.737], [-2.254, 4.509, -7.854], [-2.25, 6.751, -6.324], [2.25, 6.751, -6.324], [0.0, 6.751, -4.631], [0.0, 2.25, -4.631], [0.0, 0.0, -2.94], [0.0, 4.501, -2.94], [2.25, 4.501, -1.47], [-2.25, 4.501, -1.47], [-2.25, 6.751, 0.0], [2.25, 6.751, 0.0], [0.0, 6.751, 1.693], [0.0, 2.25, 1.693], [0.0, 0.0, 3.384], [0.0, 4.501, 3.384], [2.25, 4.501, 4.854], [-2.25, 4.501, 4.854], [-2.25, 6.751, 6.324], [2.25, 6.751, 6.324], [0.001, 6.738, 8.017], [-0.002, 2.243, 8.017], [-4.51, 4.49, 9.704], [0.01, 4.49, 9.715], [2.253, 4.455, 11.202], [-2.256, 4.502, 11.178], [-2.243, 2.232, 12.609], [2.257, 2.202, 12.722], [-0.04, 2.308, 14.376], [0.045, 6.803, 14.384], [-1.938, 4.137, 16.384], [1.778, 4.754, 16.224], [0.272, 1.796, 17.441], [-0.43, 7.072, 17.458], [-0.008, 4.445, 18.451], [-2.343, 2.11, 18.376], [-2.24, 4.486, 20.157], [3.331, 4.754, 20.322], [0.496, 6.307, 20.62], [0.682, 2.851, 20.612], [-1.669, 2.484, 22.155], [-1.599, 7.104, 22.247], [-0.931, 4.762, 23.619], [2.112, 4.788, 23.726], [0.63, 7.779, 23.753], [0.606, 1.782, 23.737], [-1.621, 7.022, 25.277], [-1.64, 2.536, 25.288]]}, "structure_relaxed_in_r2scan": {"lattice_angstrom": [[4.5, 4.501, 0.0], [-4.5, 4.501, 0.0], [-1.609, 0.19, 44.448]], "species": ["Pb", "Pb", "Pb", "Pb", "Rh", "Rh", "Pb", "Pb", "Pb", "Pb", "Pb", "Te", "Te", "Cd", "Cd", "Se", "Se", "Cd", "Cd", "Te", "Te", "Cd", "Cd", "Se", "Se", "Cd", "Cd", "Te", "Te", "Cd", "Cd", "Se", "Se", "Cd", "Cd", "Te", "Te", "Cd", "Cd", "Se", "Se", "Cd", "Cd", "Te", "Te", "Pb", "Pb", "Pb", "Pb", "Rh", "Rh", "Pb", "Pb", "Pb", "Pb", "Rh", "Rh", "Pb", "Pb", "Pb", "Pb", "Rh", "Rh"], "cartesian_positions_angstrom": [[2.256, 3.177, -17.709], [2.252, 6.13, -17.646], [-0.754, 4.648, -17.664], [-3.716, 4.657, -17.666], [-0.019, 6.898, -16.221], [0.014, 2.42, -16.231], [2.222, 1.922, -14.55], [-2.277, 2.922, -14.489], [0.519, 4.673, -14.384], [3.926, 4.671, -14.474], [-2.25, 4.928, -11.546], [-0.125, 2.323, -11.104], [0.124, 6.828, -11.101], [4.341, 4.545, -9.31], [0.16, 4.542, -9.315], [2.249, 4.506, -7.723], [-2.249, 4.522, -7.876], [-2.25, 6.751, -6.324], [2.25, 6.751, -6.324], [0.0, 6.751, -4.631], [0.0, 2.25, -4.631], [0.0, 0.0, -2.94], [0.0, 4.501, -2.94], [2.25, 4.501, -1.47], [-2.25, 4.501, -1.47], [-2.25, 6.751, 0.0], [2.25, 6.751, 0.0], [0.0, 6.751, 1.693], [0.0, 2.25, 1.693], [0.0, 0.0, 3.384], [0.0, 4.501, 3.384], [2.25, 4.501, 4.854], [-2.25, 4.501, 4.854], [-2.25, 6.751, 6.324], [2.25, 6.751, 6.324], [0.0, 6.748, 8.025], [-0.003, 2.242, 8.026], [-4.514, 4.494, 9.738], [-0.004, 4.494, 9.727], [2.235, 4.46, 11.212], [-2.255, 4.512, 11.197], [-2.276, 2.237, 12.628], [2.24, 2.219, 12.751], [-0.057, 2.188, 14.424], [0.015, 6.85, 14.423], [-1.887, 4.045, 16.318], [1.792, 4.752, 16.118], [0.313, 1.767, 17.474], [-0.476, 7.043, 17.483], [0.069, 4.418, 18.424], [-2.362, 2.036, 18.358], [-2.291, 4.355, 19.882], [3.334, 4.732, 20.255], [0.434, 6.234, 20.647], [0.753, 2.814, 20.612], [-1.653, 2.494, 22.145], [-1.56, 7.258, 22.312], [-0.92, 4.819, 23.513], [2.063, 4.866, 23.72], [0.669, 7.875, 23.721], [0.624, 1.831, 23.7], [-1.589, 7.054, 25.243], [-1.613, 2.591, 25.222]]}}], "notes_on_the_results": {"notes": ["in cells 1, 2 and 3 the two interfaces together are rich in the semiconductor's anions, as the search could choose among a face's endings and add atoms; a real contact with fewer to draw on could have another barrier", "at electron barriers under 0.14 eV the Fermi level is inside r²SCAN's own conduction band, whose electrons may hold the barrier up", "the search could add or remove atoms at the chemical potentials given, as if from a reservoir, and the interface energy includes what that gained; had the two crystals been their only source, with pure elements left over or the alloy's proportions shifted, the same cells would give 0.64 J/m², or less if those elements reacted in turn", "along (001) this ordered alloy is a stack of pure planes, and the search tried only three of each face's four endings, so which parent compound's layer meets the contact, and a surplus of up to a plane, may come from that limit or from only a slight preference"]}, "run_times": ["structure search with the learned potential PET-MAD, 3 runs (63 to 117 atoms): 246 to 582 s each on 16 vCPUs (AMD EPYC, Intel Xeon).", "r²SCAN relaxation in our DFT code, 3 runs (63 to 117 atoms): 81 to 448 s each on 16 vCPUs (AMD EPYC, Intel Xeon).", "r²SCAN single point in our DFT code (86 atoms): 1,140 s on 16 vCPUs (Intel Xeon).", "r²SCAN single point in our DFT code (117 atoms): 152 s on 60 vCPUs (AMD EPYC).", "r²SCAN single point in our DFT code (63 atoms): 70 s on 16 vCPUs (AMD EPYC)."]}